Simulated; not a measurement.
{"what": "Modifying a surface, as before an etch: H replaced by F, on 4H-SiC(0001), with one H on each top Si atom", "coverage": "3 exchanges in the cell, which is 3.1 per nm², or 1/4 for each (1×1) cell of the unreconstructed face", "series": "The coverage changes, through 1, 3, 6, 9 and 12 in the cell.", "method": "Plane-wave PAW DFT in our DFT code, with a smooth cutoff centred on 570 eV, a Γ-centred 3×3 mesh, a dipole correction, and Gaussian smearing of 0.02 eV, extrapolated to zero. Slabs and gases were relaxed in r²SCAN+rVV10. RPBE, rev-vdW-DF2 and HSE06 are single points on the r²SCAN+rVV10 structures and lattice, and of those only rev-vdW-DF2 has dispersion. The cell keeps the untreated lattice, so a modified layer can be strained. Energies have no zero-point, thermal or spin–orbit terms, and none is a barrier. Each slab's energy had a search for lower electronic states, spin-polarised ones included (a lighter one in HSE06). Each gas is the lowest of a few shapes, in each functional's own lowest spin, which needn't be the measured ground state.", "starting_surface": "C₄₈H₂₄Si₄₈, over 98.3 Å². The slab was cut from the bulk crystal, with 4 bilayers and an H-capped back. The lowest bilayer and its H are held. It ends on a hexagonally stacked bilayer, which is one of this polytype's two sorts of terrace.", "search": "Basin hopping with short anneals, on the learned potentials PET-MAD-XS and PET-MAD-S (1.6), which have no spin, tried 7,727 structures, with the added atoms on the surface, in its bonds and beneath it. The lowest structures with other added elements were also tried here, first on a learned potential. The surface's own atoms could move, but none was added or lost beyond the exchange, which fixes only the net composition. A structure didn't count if a molecule had come off (but for a hydride that hydrogen bonds hold), if two like added atoms had bonded, if one lay among the held atoms, or if it stood over 6 Å above the starting top. DFT calculated 4 of them and relaxed 3, with PET-MAD-S choosing the optimiser's steps. The lowest in this cell needn't be the real surface's form, nor one that it can reach.", "known_errors": "This kind's check against measurements passed for structures, and missed for energies and levels. In r²SCAN+rVV10, 25 bond lengths of adatoms on metals, Si and Ge were off by a mean 1.3% (0.03 Å), and the commonest site was right in all 30 layers, though for I on Ni(100) the lowest structure was a rebuilt one, and not the measured overlayer. It overbound H, O, Cl and I on metals by a mean 12% of the bond to the free atom (0.41 eV in 14 cases, against a mark of 8%), and by 28% in the four with a halogen. On those 14, rev-vdW-DF2 erred by 12% and RPBE by 5%. They take the lowest calculated coverage, which can be below the measured one. In r²SCAN+rVV10, eight changes of a work function, ionisation energy or electron affinity were off by a mean 38% (0.51 eV, against a mark of 25%), and 11 of 12 measured signs were right. The largest error was 87% (2.6 eV), for O on diamond, where the search found a rebuilt layer that the real surface needn't have. No binding energy was checked on a semiconductor. Against nine measured enthalpies of reactions among main-group gases, the bare electronic energies were off by a mean 2% (0.16 eV) in r²SCAN+rVV10, 8% in RPBE, 5% in rev-vdW-DF2 and 2% in HSE06. Against four of tungsten's fluorides, which also lack spin–orbit coupling, r²SCAN+rVV10 overbound by a mean 7% (0.9 eV). Removal energies haven't been checked against measurements, and aren't etch rates. They can jump by several eV between coverages, with how well the hole heals. Of about 1,600 whose remaining atoms another calculation also reached, a fifth were over 10% lower with the rest in its lowest known form. RPBE's removal energies can be far below the others'. In one test each on Si, TiN and HfO₂, relaxing the slabs in RPBE at its own volume raised them by 1, 5 and 19% (up to 0.65 eV), which closed under a fifth of that difference. A second search, twice as hard and from another seed, ended over 0.05 eV a cell above or below the first in 3 of 78 plain overlayers, and in 33 of 76 rebuilt layers. Those 33 differed by a median 3% of the mean reaction energy (0.04 eV), and four by over 10%. On the same structures and one k-point, VASP differed from our DFT code by a mean 0.7% in both 173 reaction energies (0.01 eV) and 100 removal energies (0.03 eV).", "lowest_structure_in_r²SCAN+rVV10": "The added atoms lie on the surface, and break none of its back bonds.", "reaction_energies_eV (negative is downhill)": [{"reaction": "H(surface) + HF(g) → F(surface) + H₂(g)", "mean_from_the_starting_surface": {"r²SCAN+rVV10": -1.4, "RPBE": -1.11, "rev-vdW-DF2": -1.28, "HSE06": -1.16}, "methods_on_its_sign": "they agree", "mean_from_1_to_3_in_the_cell": {"r²SCAN+rVV10": -1.39, "RPBE": -1.11, "rev-vdW-DF2": -1.27, "HSE06": -1.15}}, {"reaction": "H(surface) + 1/2 F₂(g) → F(surface) + 1/2 H₂(g)", "mean_from_the_starting_surface": {"r²SCAN+rVV10": -4.21, "RPBE": -3.81, "rev-vdW-DF2": -3.99, "HSE06": -4.07}, "methods_on_its_sign": "they agree"}], "taking_off_an_atom": {"about": "The energy to take one atom of the surface into the gas, alone or with ligands from within 5 Å. PET-MAD-S ranked up to 12 unlike atoms that have enough within that reach, mostly with only their own and the nearest others, and DFT relaxed what the easiest of those left behind. That had no further search, so each value is an upper bound on its reaction's energy in this cell. A lone atom was taken from a modified site. Bonds and moves are net changes, since a like atom can drop into the hole. Only these products were tried.", "from_this_surface": [{"leaves_as": "SiF(g)", "its_unpaired_electrons_in_r²SCAN+rVV10": 1, "energy_eV": {"r²SCAN+rVV10": 8.63, "RPBE": 7.38, "rev-vdW-DF2": 8.16, "HSE06": 8.31}, "methods_on_the_sign": "they agree", "bonds_cut": {"C–Si": 3, "Si–H": 1, "Si–F": 1}, "net_bonds_gained_by_the_rest": {"C–H": 1}, "its_ligands": "It had none of its 1 ligand, and took 1 from other atoms.", "atoms_tried": 2, "largest_move_of_the_rest_Å": 1.93}], "from_the_starting_surface": [{"leaves_as": "SiH(g)", "its_unpaired_electrons_in_r²SCAN+rVV10": 1, "energy_eV": {"r²SCAN+rVV10": 8.94, "RPBE": 7.86, "rev-vdW-DF2": 8.6, "HSE06": 8.72}, "methods_on_the_sign": "they agree", "bonds_cut": {"C–Si": 3, "Si–H": 2}, "net_bonds_gained_by_the_rest": {"C–H": 1}, "its_ligands": "It had 1 of its 1 ligand, but by the net change it left 1 of those behind, and took 1 from other atoms.", "atoms_tried": 1, "largest_move_of_the_rest_Å": 1.93}]}, "the_modified_layer": {"about": "All in r²SCAN+rVV10, as means over each group. For the surface's own atoms, two numbers are the values before and after the modification. Bonds are judged by distance. A back bond joins two of the starting surface's atoms, other than H and terminal groups, and counts as broken once it's 25% longer or another atom has gone into it. ICOHP (more negative for a stronger covalent bond, and not a bond energy) and the bond order ICOBI come from our DFT code's own, still provisional projection, and compare only between bonds of the same elements. Bader's charges are left out where their basins are in doubt. Löwdin's depend on the projection, and show only trends.", "added_atoms": [{"atoms": "3 F, bonded to 1 Si", "height_over_those_Å": 1.6, "Bader_charge_e": -0.88, "Löwdin_charge_e": -0.47, "F–Si": {"length_Å": 1.601, "ICOHP_eV": -8.68, "ICOBI": 0.66}}], "lowest_and_highest_added_atom_over_the_starting_top_Å": [0.07, 0.07], "mean_distance_to_the_nearest_like_added_atom_Å": {"F": 6.15}, "the_surface's_atoms": [{"atoms": "3 Si, bonded to 1 F of the added atoms", "rise_Å": -0.04, "Bader_charge_e": [2.87, 3.05], "change_of_Löwdin_charge_e": 0.44, "back_bonds_an_atom": {"before": 3.0, "kept": 3.0}, "kept_back_bonds": {"to": "C", "length_Å": [1.879, 1.865], "ICOHP_eV": [-7.02, -7.4], "ICOBI": [0.842, 0.816]}}], "broken_back_bonds_in_the_cell": 0}, "levels_eV": {"about": "The edges are the highest filled and lowest empty levels on the mesh, from the vacuum over the top face. The whole slab's are often states of its untreated back, so the upper half's take only levels with a third or more of their weight above about the starting slab's middle, and can jump by 1 eV or more as a level crosses that share. They are a thin slab's, which may be surface states, and aren't the bulk's ionisation energy or electron affinity.", "edges": {"r²SCAN+rVV10": {"before": {"whole_slab": [-6.13, -3.29], "upper_half": [-6.39, -3.29]}, "after": {"whole_slab": [-6.68, -3.9], "upper_half": [-6.94, -3.9]}}, "HSE06": {"before": {"whole_slab": [-6.5, -3.08], "upper_half": [-6.76, -3.08]}, "after": {"whole_slab": [-7.09, -3.73], "upper_half": [-7.36, -3.73]}}}, "rise_of_the_vacuum_level_over_the_held_atoms'_potential": {"r²SCAN+rVV10": 0.55, "RPBE": 0.53, "rev-vdW-DF2": 0.53, "HSE06": 0.6}}, "other_structures": {"others_that_r²SCAN+rVV10_relaxed_to_within_0.01_to_0.2_eV_a_cell": 1}, "structure": {"about": "Relaxed in r²SCAN+rVV10, in Cartesian Å, and without its 72 deepest atoms.", "cell": [[10.652, 0.0, 0.0], [-5.326, 9.225, 0.0], [0.0, 0.0, 30.0]], "added": ["F 0.00 6.15 12.83", "F 5.33 3.07 12.83", "F 5.33 9.22 12.83"], "others": ["H 0.00 3.07 12.77", "H -2.66 7.69 12.77", "H 2.66 1.53 12.77", "H 0.00 9.22 12.77", "H 2.66 4.61 12.77", "H 2.66 7.68 12.77", "H 5.32 6.15 12.77", "H 7.99 1.54 12.77", "H 7.99 4.61 12.77", "Si 7.99 4.61 11.28", "Si -2.66 7.68 11.28", "Si 0.00 3.07 11.28", "Si 2.66 1.54 11.28", "Si 2.66 4.61 11.28", "Si 0.00 9.22 11.28", "Si 2.66 7.69 11.28", "Si 7.99 1.53 11.28", "Si 5.33 6.15 11.28", "Si 5.33 9.22 11.23", "Si 0.00 6.15 11.23", "Si 5.33 3.07 11.23", "C 1.78 3.07 10.66", "C 1.78 9.22 10.66", "C 7.10 6.15 10.66", "C -0.89 4.61 10.66", "C -0.89 7.68 10.66", "C 4.44 1.54 10.66", "C 4.44 4.61 10.66", "C 9.77 1.53 10.66", "C -3.55 9.22 10.66", "C 1.77 6.15 10.66", "C 4.44 7.69 10.66", "C 7.10 3.07 10.66", "Si 1.78 9.22 8.77", "Si 1.78 3.07 8.77", "Si 7.10 6.15 8.77", "Si 4.44 4.61 8.76", "Si -0.89 4.61 8.76", "Si -0.89 7.69 8.76", "Si -3.55 9.22 8.76", "Si 4.44 1.54 8.76", "Si 1.78 6.15 8.76", "Si 4.44 7.69 8.76", "Si 9.76 1.54 8.76", "Si 7.10 3.07 8.76"]}, "run_times": ["r²SCAN+rVV10 relaxation of the starting surface in our DFT code, with other functionals' single points (120 atoms): 1,669 s on 16 vCPUs (Intel Xeon).", "r²SCAN+rVV10 relaxations of a gas in our DFT code, with other functionals' single points, 5 runs (2 atoms): 29 to 1,851 s each on 8 vCPUs (AMD EPYC).", "r²SCAN+rVV10 relaxations with the treatment undone, in our DFT code (120 atoms): 339 s on 16 vCPUs (Intel Xeon).", "r²SCAN+rVV10 relaxations of the surfaces that products leave behind, in our DFT code, with other functionals' single points, 4 runs (118 atoms): 731 to 1,435 s each on 16 vCPUs (AMD EPYC, Intel Xeon).", "HSE06 single points in our DFT code, from r²SCAN+rVV10's states, 2 runs (120 atoms): 1,220 to 1,717 s each on 32 vCPUs (Intel Xeon).", "HSE06 single points in our DFT code, from r²SCAN+rVV10's states, 2 runs (118 atoms): 40 to 48 s each on one H100.", "basin hopping on the learned potentials PET-MAD-XS and PET-MAD-S (1.6), 2 runs (120 atoms): 1,061 to 1,514 s each on 16 vCPUs (AMD EPYC, Intel Xeon).", "r²SCAN+rVV10 relaxations of a coverage's candidates in our DFT code, with other functionals' single points, 2 runs (120 atoms): 571 to 599 s each on 16 vCPUs (AMD EPYC).", "relaxations with a learned potential, and not DFT (120 atoms): 1 s on one shared H100."]}